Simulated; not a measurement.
{"formula": "Hf3CuN", "space_group": "Cmcm", "property": "relaxed structure and formation energy", "method": {"name": "r²SCAN", "program": "dft", "known_error": "On compounds other than oxides and halides in our tests, it missed measured formation enthalpies by 0.06 eV per atom and volumes by 1.6% on average. Its competing phases and elements may have used any of our builds. Put on one zero, their energies agreed within 0.13 meV per atom in nine of ten, but about one magnetic run in fifty ended in another state."}, "notes": ["A learned potential took the relaxation's first steps, and DFT finished it. No distortion of lower symmetry was looked for, except any that an order of spins or orbitals brings, so the crystal may be unstable against one.", "The values with spin–orbit coupling rest on a further run, with no atom moved. All the others leave it out.", "The hull is built from a list of measured and predicted phases of these elements, in the same method. Most of those were relaxed by a learned potential and then loosely by DFT, which in a few left the potential's cell as it was.", "In our tests the cohesive energies of 22 transition metals missed by 0.4 eV per atom on average, and a compound carries its elements' errors in proportion.", "The states at the Fermi level are averaged over about 0.1 eV.", "A label such as Hf1 counts that element's sites, in the structure's order.", "The formation energy is relative to hcp Hf, fcc Cu and N₂ molecules.", "Our list of phases has no other structure of this formula, so none was compared."], "values": {"formation_energy_eV_per_atom": -0.948, "energy_above_hull_meV_per_atom": 0, "cohesive_energy_eV_per_atom": 6.5, "band_gap_eV": 0.0, "states_at_fermi_level_per_eV_per_atom": 0.6, "unenhanced_sommerfeld_coefficient_mJ_per_K2_per_mol_of_atoms": 1.41, "density_g_per_cm3": 12.87, "volume_Å3_per_atom": 15.82, "magnetic_order": "none", "formation_energy_with_spin_orbit_eV_per_atom": -0.949, "band_gap_with_spin_orbit_eV": 0.0, "states_at_fermi_level_with_spin_orbit_per_eV_per_atom": 0.6, "dimensions_of_bonding": 3, "is_polar": false, "nearest_neighbours_Å": {"Hf–N": 2.24, "Hf–Cu": 2.7}, "neighbours": {"Hf1": "2 N at 2.27 Å (148° apart), 2 Cu at 2.70 Å and 10 Hf (4 at 3.14, 4 at 3.22 and 2 at 3.29 Å)", "Hf2": "2 N at 2.24 Å (95° apart), 3 Cu (2 at 2.71 and 1 at 2.96 Å) and 10 Hf at 3.03 to 3.41 Å", "Cu": "8 Hf (2 at 2.70, 4 at 2.71 and 2 at 2.96 Å)", "N": "6 Hf (4 at 2.24 and 2 at 2.27 Å) [NHf₆ octahedron, angles 85 to 95°]"}, "shortest_distances_of_other_pairs_Å": {"Cu–Cu": 3.29}, "lowest_mixture_of_other_formulas": [{"formula": "Hf4CuN2", "space_group": "Cmcm", "share_of_atoms": 0.7, "formation_energy_eV_per_atom": -1.232, "structure_is_from": "Alexandria"}, {"formula": "Hf2Cu", "space_group": "I4/mmm", "share_of_atoms": 0.3, "formation_energy_eV_per_atom": -0.153, "structure_is_from": "the Materials Project"}], "energy_above_that_mixture_meV_per_atom": -40}, "structure": {"cell": {"a": 3.289, "b": 11.037, "c": 8.716}, "sites": [["Hf", "4c", 0, 0.0566, 0.25], ["Hf", "8f", 0, 0.3695, 0.0542], ["Cu", "4c", 0, 0.7502, 0.25], ["N", "4a", 0, 0, 0]], "relaxed_in": "r²SCAN", "before_relaxation": {"source": "a calculated one from the Alexandria database", "space_group": "Cmcm", "cell": {"a": 3.294, "b": 11.097, "c": 8.763}, "sites": [["Hf", "4c", 0, 0.055, 0.25], ["Hf", "8f", 0, 0.37, 0.0534], ["Cu", "4c", 0, 0.7499, 0.25], ["N", "4a", 0, 0, 0]]}}, "notes_on_the_results": {"notes": ["The relaxed crystal is itself among the listed phases, one from Alexandria.", "No lower state came from starting with parallel or opposed spins."]}, "run_times": {"relaxation_and_ground_state": ["The learned potential PET-MAD, first guess at the structure, which DFT may not use (10 atoms): 13 s on 4 vCPUs (AMD EPYC).", "r²SCAN single point, 12 runs: from 16 s (10 atoms, 192 k-points, light settings) to 87 s (20 atoms, 96 k-points, spin-polarised, light settings) on 4 vCPUs, summing to 9.2 min.", "r²SCAN relaxation, 2 runs (10 atoms): 51 s (288 k-points, 5 steps) and 60 s (600 k-points, 4 steps) on 4 vCPUs (Intel Xeon).", "r²SCAN single point with band energies (10 atoms, 288 k-points, bands at 238 k-points): 81 s on 4 vCPUs (Intel Xeon Platinum 8375C).", "r²SCAN single point with density of states (10 atoms, 108 k-points, 864-point k-mesh for the density of states): 41 s on 4 vCPUs (Intel Xeon Platinum 8488C).", "r²SCAN+SOC single point with density of states (10 atoms, 108 k-points, 864-point k-mesh for the density of states): 4 s on one H100 GPU.", "Together these used 53 vCPU-minutes and 4 s of an H100."]}}